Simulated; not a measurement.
{"formula": "CuFeF6", "space_group": "Fm-3m", "property": "band gap and magnetic moments under pressure", "method": {"name": "r²SCAN+U (U = 2.5 eV on Fe), from cells of slightly less and more volume with the shape and atoms relaxed, at 0 K", "program": "dft", "known_error": "In our tests of r²SCAN on nine mostly stiff crystals without moments, the gap's dE/d ln V was on average 1.0 eV from the measured one and its dE/dP 7 meV per GPa, though a soft crystal's error per GPa can be many times that, and those tests say nothing of a magnet's slopes."}, "notes": ["The remaining notes are on the crystal's structure and ground state.", "r²SCAN+U can choose the wrong magnetic order, or give one to a crystal that really has none."], "caution": "Some of these results are doubtful; see the notes after them.", "values": {"gap_slope_with_pressure_meV_per_GPa": 16.5, "gap_slope_with_log_volume_eV": -1.9, "least_direct_gap_slope_with_log_volume_eV": null, "log_moment_slope_with_log_volume": 0.11, "hydrostatic_bulk_modulus_GPa": 115}, "structure": {"cell": {"a": 7.57}, "sites": [["Cu", "4a", 0, 0, 0], ["Fe", "4b", 0.5, 0.5, 0.5], ["F", "24e", 0.2486, 0, 0]], "relaxed_in": "r²SCAN+U (U = 2.5 eV on Fe)", "starting_structure": "a calculated one from the Alexandria database"}, "ground_state": {"method": "r²SCAN+U", "program": "dft", "energy_above_hull_meV_per_atom": 19, "band_gap_eV": 1.46, "magnetic_order": "ferrimagnetic"}, "notes_on_the_results": {"notes": ["With 2% less and more volume (steps of 0.02 in ln V), and the shape and atoms relaxed, in the same magnetic order, the pressure changes by +2.42 and −2.20 GPa, which is a bulk modulus of 115 GPa.", "The r²SCAN+U gap changes by +37 meV when squeezed and by −40 meV when stretched, so dE/d ln V is −1.90 eV and dE/dP is 16.5 meV per GPa.", "The least direct gap changes by +42 meV when squeezed and by −125 meV when stretched. Those make no single slope. The squeezed side alone gives a dE/d ln V of −2.11 eV and the stretched side −6.25, and neither counts as a result.", "The integral of the spin density's size, which is 0.76 μB per atom, changes by −0.22% when squeezed and by +0.21% when stretched, so d ln m/d ln V is 0.11. The net moment doesn't change.", "The remaining notes are on the crystal's structure and ground state.", "The crystal lies 19 meV per atom above another structure of this formula, one from our own calculations in space group R-3.", "The crystal has moments on Cu, which has no U, and in our tests on such compounds the gap in r²SCAN+U was typically a third of HSE06's."]}, "run_times": {"this_property": ["r²SCAN+U relaxation in a fixed cell, 3 runs (8 atoms, 7×7×7 k-mesh, spin-polarised): from 17 s (2 steps) to 20 s (3 steps) on 4 vCPUs (Intel Xeon), summing to 56 s.", "r²SCAN+U single point with band energies, 3 runs (8 atoms, 7×7×7 k-mesh, bands at 22 k-points, spin-polarised): 15 s each on 4 vCPUs (Intel Xeon), summing to 45 s.", "Together these used 6.7 vCPU-minutes."]}}